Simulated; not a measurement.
{"subject": "Segregation of Al to the coincidence interface of Mo(110) with Ti-terminated TiN(111)", "series": ["Guests at the coincidence interface of Mo(110) with Ti-terminated TiN(111), in which the guest changes", "Al at the interfaces of Mo (bcc), in which the other material or the faces that meet changes"], "method": "Plane-wave PAW r²SCAN, at a cutoff of 510 eV, with no spin–orbit coupling, zero-point energy or entropy. The periodic cell has 175 sites and one guest for every 0.98 nm² of the interface, 7.7 Å from its images. Its size is fixed, and its second interface, whose atoms are held, is 13.5 Å away across the Mo. The learned potential PET-MAD proposed forms at the interface from 43 starts. r²SCAN relaxed 8 of those forms, mostly the likeliest to be lowest. The perfect crystal, in a cell of 128 sites, was searched likewise. The starts had the guest both on sites and in holes, and an atom that it replaces goes to the perfect crystal. A guest beside a vacancy wasn't tried, and a large one may lie lower there. Nor was it tried on the sites of the TiN or inside that, where it may lie lower. Relaxations ran to 0.015 eV/Å, looser than the program's default, on 4 k-points with a Gaussian smearing of 0.25 eV. Each energy is a single point on 24 k-points, at a smearing of 0.15 eV, with a search for lower electronic states, extrapolated to no smearing. In those the program solves a few k-points and interpolates to the rest, which isn't its default, and the search's trials take a coarser mesh. The other cells' meshes are about as dense. The other methods are such single points on r²SCAN's lowest structures, scaled to their own volume of Mo: PBEsol (480 eV, lengths × 0.9932) and RPBE (480 eV, lengths × 1.008). Neighbours are an element's atoms up to 1.25 times as far as its nearest. A segregation energy is a form's energy less that of the guest's lowest form in the perfect crystal, so a negative one means that the interface binds it. Whether the guest would dissolve or precipitate isn't tested.", "known_errors": "In our tests on 6 cases at interfaces, twice the area moved the lowest segregation energy by 0.04 eV on average (8% of the mean size, and at most 0.11 eV), and the change in the work of separation by 0.07 eV on average (8% of the mean size, and at most 0.18 eV). Harder searches on other potentials found a form over 0.05 eV lower, in the bulk or at the interface, in none of 20 random cases, and on the faces in 4 of 20. None of those tests had a compound wire or SiO2. ", "lab_check": "Too few measurements could be compared to pass or fail our segregation energies at interfaces. Against the only one, a loosely measured enthalpy at Al's interface with Al₂O₃, r²SCAN bound the guest too weakly, by 57% of the measured size.", "clean_interface": {"method": "r²SCAN", "surface_cells_of_wire_and_partner": [14, 13], "angle_between_their_shortest_lattice_vectors_deg": 0.8, "wire_strain_percent": 0, "partner_principal_strains_percent": [0.2, -2.7], "wire_thickness_A": 13.5, "partner_thickness_A": 9.7, "wire_atoms_in_a_full_layer": 14, "wire_atoms_added_at_the_interface": 0, "wires_outer_layers": [{"atoms": 14, "spacing_from_the_partners_first_layer_A": 2.35}], "pairs_across_the_interface": {"Mo-N": {"shortest_A": 3.59}, "Mo-Ti": {"shortest_A": 2.71, "within_3.77_A": {"pairs_per_nm2": 51.9, "mean_A": 3.07}}}, "work_of_separation_J_m2": 5.09, "work_of_parting_one_layer_within_the_wire_J_m2": 6.05, "found_by": "learned potentials' searches over translations and the number of the wire's atoms, with the lowest forms relaxed in r²SCAN. The orientation and termination were chosen, and the interface was kept sharp."}, "in_the_perfect_crystal": [{"form": "in place of Mo", "r²SCAN": {"site_without_the_guest": {"neighbours": "14 Mo at a mean 2.91 Å", "Voronoi_volume_A3": 15.6}, "guest_to_neighbours_A": {"Mo": [2.76, 2.76, 2.76, 2.76, 2.76, 2.76, 2.76, 2.76, 3.11, 3.11, 3.11, 3.11, 3.11, 3.11]}, "guest_Voronoi_volume_A3": 15.9, "largest_move_of_the_host_A": 0.04, "guest_Bader_charge_e": 1.03, "guest_Hirshfeld_moment_muB": 0.0}, "PBEsol": {"guest_Hirshfeld_moment_muB": 0.0}, "RPBE": {"guest_Hirshfeld_moment_muB": 0.0}}], "at_the_interface": [{"form": "in place of Mo, 1.2 Å from the plane", "such_places_per_nm2": 1.02, "r²SCAN": {"site_without_the_guest": {"neighbours": "10 Mo at a mean 2.89 Å, 3 Ti at a mean 2.96 Å and 3 N at a mean 4.14 Å", "Voronoi_volume_A3": 16.1}, "guest_to_neighbours_A": {"Mo": [2.7, 2.72, 2.73, 2.74, 2.78, 2.8, 3.06, 3.08, 3.08, 3.2], "Ti": [2.75, 3.03, 3.11], "N": [3.57, 4.43, 4.43]}, "guest_Voronoi_volume_A3": 16.3, "largest_move_of_the_host_A": 0.07, "guest_Bader_charge_e": 0.53, "guest_Hirshfeld_moment_muB": 0.0, "segregation_energy_eV": -0.13}, "PBEsol": {"guest_Hirshfeld_moment_muB": 0.0}, "RPBE": {"guest_Hirshfeld_moment_muB": 0.0}}, {"form": "in place of Mo, 1.2 Å from the plane", "such_places_per_nm2": 1.02, "r²SCAN": {"site_without_the_guest": {"neighbours": "10 Mo at a mean 2.89 Å, 3 Ti at a mean 2.97 Å and 3 N at a mean 4.15 Å", "Voronoi_volume_A3": 16.2}, "guest_to_neighbours_A": {"Mo": [2.7, 2.72, 2.73, 2.73, 2.78, 2.8, 3.06, 3.08, 3.11, 3.22], "Ti": [2.75, 3.04, 3.1], "N": [3.57, 4.37]}, "guest_Voronoi_volume_A3": 16.4, "largest_move_of_the_host_A": 0.08, "guest_Bader_charge_e": 0.54, "guest_Hirshfeld_moment_muB": 0.0, "segregation_energy_eV": -0.13}}, {"form": "in place of Mo, 1.2 Å from the plane", "such_places_per_nm2": 1.02, "r²SCAN": {"site_without_the_guest": {"neighbours": "10 Mo at a mean 2.89 Å and 3 Ti at a mean 2.92 Å", "Voronoi_volume_A3": 16.2}, "guest_to_neighbours_A": {"Mo": [2.71, 2.73, 2.77, 2.77, 2.8, 2.81, 3.04, 3.1, 3.11, 3.13], "Ti": [2.75, 2.97, 2.99]}, "guest_Voronoi_volume_A3": 16.3, "largest_move_of_the_host_A": 0.09, "guest_Bader_charge_e": 0.49, "guest_Hirshfeld_moment_muB": 0.0, "segregation_energy_eV": -0.13}}, {"form": "in place of Mo, 1.2 Å from the plane", "such_places_per_nm2": 1.02, "r²SCAN": {"site_without_the_guest": {"neighbours": "10 Mo at a mean 2.89 Å and 3 Ti at a mean 2.92 Å", "Voronoi_volume_A3": 16.1}, "guest_to_neighbours_A": {"Mo": [2.71, 2.72, 2.77, 2.79, 2.79, 2.8, 3.03, 3.09, 3.1, 3.11], "Ti": [2.75, 2.93, 3.04]}, "guest_Voronoi_volume_A3": 16.3, "largest_move_of_the_host_A": 0.07, "guest_Bader_charge_e": 0.48, "guest_Hirshfeld_moment_muB": 0.0, "segregation_energy_eV": -0.13}}, {"form": "in place of Mo, 1.2 Å from the plane", "such_places_per_nm2": 1.02, "r²SCAN": {"site_without_the_guest": {"neighbours": "10 Mo at a mean 2.90 Å and 3 Ti at a mean 2.94 Å", "Voronoi_volume_A3": 16.3}, "guest_to_neighbours_A": {"Mo": [2.71, 2.74, 2.77, 2.77, 2.8, 2.81, 3.07, 3.09, 3.12, 3.15], "Ti": [2.77, 2.91, 3.08]}, "guest_Voronoi_volume_A3": 16.4, "largest_move_of_the_host_A": 0.11, "guest_Bader_charge_e": 0.5, "guest_Hirshfeld_moment_muB": 0.0, "segregation_energy_eV": -0.09}}, {"form": "in place of Mo, 1.2 Å from the plane (the roomiest site)", "such_places_per_nm2": 1.02, "r²SCAN": {"site_without_the_guest": {"neighbours": "10 Mo at a mean 2.91 Å, 3 Ti at a mean 2.97 Å and 3 N at a mean 3.97 Å", "Voronoi_volume_A3": 16.5}, "guest_to_neighbours_A": {"Mo": [2.72, 2.75, 2.76, 2.77, 2.79, 2.8, 3.08, 3.09, 3.13, 3.17], "Ti": [2.8, 2.85, 3.21], "N": [3.69, 4.07, 4.08]}, "guest_Voronoi_volume_A3": 16.6, "largest_move_of_the_host_A": 0.13, "guest_Bader_charge_e": 0.49, "guest_Hirshfeld_moment_muB": 0.0, "segregation_energy_eV": -0.01}}, {"form": "in place of Mo, 3.4 Å from the plane (the tightest site)", "such_places_per_nm2": 1.02, "r²SCAN": {"site_without_the_guest": {"neighbours": "14 Mo at a mean 2.90 Å", "Voronoi_volume_A3": 15.5}, "guest_to_neighbours_A": {"Mo": [2.71, 2.75, 2.75, 2.76, 2.76, 2.77, 2.77, 2.77, 3.05, 3.09, 3.1, 3.1, 3.11, 3.13]}, "guest_Voronoi_volume_A3": 15.8, "largest_move_of_the_host_A": 0.08, "guest_Bader_charge_e": 1.05, "guest_Hirshfeld_moment_muB": 0.0, "segregation_energy_eV": 0.21}}], "lowest_form": {"segregation_energy_eV": {"r²SCAN": -0.13, "PBEsol": -0.11, "RPBE": -0.12}, "agreement": "The methods agree on the sign. In r²SCAN, PBEsol and RPBE the interface binds the guest. They span 0.02 eV, or 15% of the largest."}, "cohesion": {"method": "The cell is parted between its two materials by 13 Å of vacuum, with a dipole correction, and relaxed. The change in the work of separation is the guest's energy on the faces less that in its lowest form at the interface (Rice and Wang's measure), so a positive one strengthens it and a negative one embrittles it. This is ideal brittle parting, with no plasticity, and it matters only as far as the guest gathers there. r²SCAN relaxed 5 of the potential's forms on the faces. The two materials stay joined at the cell's second interface.", "lab_check": "This sort missed its lab check, of the sign of a guest's effect on adhesion. With the guest in the lowest form that counted on either face, r²SCAN (in some cases r²SCAN+rVV10) had the right sign in 12 of 13 cases where it lowers a measured adhesion, and in 6 of 11 where it raises one (3 of 11 before we found values on oxides' faces unsound, and stopped counting them). With the guest kept on the wire's face those were 9 of 13 and 9 of 11. Most of the measurements are loose, and a bare face can be far more reactive than a real one.", "doubts": ["Some of these results are doubtful; see the notes after them."], "with_the_guest_on_the_face_of_the_wire": {"form": "in place of Mo, 0.2 Å beyond the outermost plane of the face of Mo", "r²SCAN": {"site_without_the_guest": {"neighbours": "10 Mo at a mean 2.86 Å"}, "guest_to_neighbours_A": {"Mo": [2.77, 2.77, 2.79, 2.79, 2.81, 2.81, 3.08, 3.08, 3.15, 3.15]}, "largest_move_of_the_host_A": 0.08, "guest_Bader_charge_e": 0.58, "guest_Hirshfeld_moment_muB": 0.0, "change_in_work_function_eV": -0.01, "segregation_energy_eV": -0.78}, "PBEsol": {"guest_Hirshfeld_moment_muB": 0.0}, "RPBE": {"guest_Hirshfeld_moment_muB": 0.0}, "change_in_work_of_separation_eV_per_guest": {"r²SCAN": -0.64, "PBEsol": -0.65, "RPBE": -0.59}, "at_this_coverage": {"r²SCAN": {"J_m2": -0.1, "percent_of_the_clean_work": -2.0}}, "agreement": "The methods agree on the sign. In r²SCAN, PBEsol and RPBE it lowers the work of separation of the interface. They span 0.06 eV, or 9% of the largest."}, "with_the_guest_on_the_face_of_the_other_material": {"form": "added, 2.1 Å beyond the outermost plane of the face of TiN", "r²SCAN": {"guest_to_neighbours_A": {"Ti": [2.67, 2.67, 2.69], "N": [3.61, 3.65, 3.66]}, "largest_move_of_the_host_A": 0.04, "guest_Bader_charge_e": -0.62, "guest_Hirshfeld_moment_muB": 0.12, "change_in_work_function_eV": -0.1, "segregation_energy_eV": 0.65}, "PBEsol": {"guest_Hirshfeld_moment_muB": 0.01}, "RPBE": {"guest_Hirshfeld_moment_muB": 0.01}, "change_in_work_of_separation_eV_per_guest": {"r²SCAN": 0.79, "PBEsol": 0.68, "RPBE": 0.67}, "at_this_coverage": {"r²SCAN": {"J_m2": 0.13, "percent_of_the_clean_work": 2.5}}, "agreement": "The methods agree on the sign. In r²SCAN, PBEsol and RPBE it raises the work of this parting, which isn't the easiest. They span 0.12 eV, or 15% of the largest."}, "notes_on_the_results": {"doubts": ["In r²SCAN, PBEsol and RPBE, on the faces, the cell without the guest is magnetic, and the guest can change its moments."]}}, "structure": {"about": "The lowest form at the interface, relaxed in r²SCAN, in Å, from the guest outwards. The interface is normal to z.", "cell": [[7.276, 2.573, 0.0], [-1.819, 12.863, 0.0], [1.408, 1.398, 23.122]], "atoms": "Al 0.00 0.00 0.00; Mo 0.90 1.25 -2.22; Mo -0.94 2.55 0.04; Mo -2.73 -0.03 0.03; Mo 2.74 -0.05 0.02; Ti -0.04 -1.35 2.39; Mo -0.96 -1.38 -2.22; Mo 0.83 -2.67 0.04; Ti 1.35 1.26 2.40; Mo -1.83 1.20 -2.14; Mo 1.81 2.49 0.05; Mo 1.74 -1.34 -2.17; Ti -1.59 1.26 2.35; Mo -1.86 -2.60 0.02; N -0.09 0.40 3.54; Ti 2.94 -1.33 2.42; Ti -3.00 -1.33 2.40; Mo -0.04 3.79 -2.16; Mo -0.05 -0.07 -4.42; Mo 3.54 -2.66 0.04; N -1.47 -2.17 3.57; N 1.48 -2.16 3.58; Mo -3.68 2.49 0.06; Mo -3.67 -1.36 -2.18; Ti -0.11 3.83 2.37; Mo -0.07 -3.94 -2.20; N 2.86 0.40 3.59; N -3.01 0.40 3.58; Ti -1.36 -3.89 2.40; N 1.35 2.97 3.58; Ti 1.62 -3.88 2.40; N -1.58 2.98 3.57; Ti 1.42 -0.45 4.77; Ti -1.51 -0.45 4.76; Mo 2.69 3.79 -2.16; Mo 0.84 5.06 0.06; Mo -0.96 2.50 -4.40; Mo 2.68 -0.08 -4.42; Mo -2.79 3.78 -2.17; Ti -0.11 2.11 4.76; Mo -2.78 -0.07 -4.41; Mo 0.86 -2.65 -4.42; Mo 2.66 -3.93 -2.19; Ti 2.79 3.84 2.38; Mo -2.79 -3.94 -2.21; Mo -1.03 -5.25 0.04; Mo 1.78 2.50 -4.40; Mo -1.92 5.05 0.04; Ti -3.01 3.84 2.37; Mo -1.87 -2.64 -4.42; Mo 1.70 -5.27 0.03; Ti 0.04 -3.02 4.78; N 0.13 -4.72 3.56; Ti 2.82 2.12 4.78; Ti -3.04 2.12 4.77; N -0.03 -1.31 6.04; Mo -3.68 2.49 -4.38; Mo 3.58 -2.64 -4.40; N 1.38 1.26 6.04; N -1.55 1.26 6.04; Ti -2.90 -3.02 4.78; Ti 2.99 -3.02 4.79; N -2.83 -4.73 3.57; N -0.14 5.56 3.56; N 3.09 -4.72 3.56; Mo 0.86 5.07 -4.39; Mo 0.86 1.21 -6.64; Ti 1.31 4.70 4.77; N 2.91 -1.31 6.04; N -2.96 -1.31 6.04; Mo -0.95 -1.36 -6.65; Ti 0.25 -6.45 2.38; Ti -1.62 4.70 4.78; Mo -0.96 -5.22 -4.40; Mo 0.84 -6.51 -2.17; Mo 1.76 6.35 -2.16; Mo -1.87 5.07 -4.39; Ti 1.36 6.41 2.38; Mo -1.87 1.21 -6.64; Mo 1.78 -1.36 -6.65; Mo 1.77 -5.22 -4.40; Mo -1.89 -6.51 -2.17; N -0.12 3.83 6.03; N 2.78 5.56 3.57; N -3.07 5.57 3.56; Ti -0.05 0.40 7.30; N -1.41 -3.88 6.04; N 1.53 -3.88 6.04; Ti -2.70 -6.45 2.39; Ti -1.33 -5.58 4.78; Ti 1.61 -5.58 4.78; Mo -0.04 3.78 -6.62; N 2.80 3.84 6.03; Mo -0.05 -3.93 -6.64; Mo -3.69 -1.36 -6.64; Ti 1.46 -2.19 7.29; Ti -1.47 -2.18 7.30; N -3.06 3.84 6.03; Ti 2.88 0.39 7.30; Ti -2.98 0.40 7.30; Ti 1.37 2.98 7.30; Ti -1.56 2.98 7.30; Mo 2.61 7.61 0.04; Mo 2.68 3.78 -6.64; Mo -2.77 3.78 -6.63; Mo 2.68 -3.94 -6.64; Mo -2.77 -3.94 -6.65; N 4.48 -3.88 6.03; N 1.40 -0.47 8.51; N -1.52 -0.46 8.50; Ti 0.08 -4.76 7.29; N -0.08 2.12 8.50; Ti 4.41 -2.19 7.29; N 0.16 -6.46 6.03; Mo -0.05 -0.08 -8.88; N 1.28 6.41 6.03; N -0.02 -3.05 8.51; Ti 2.72 7.28 4.78; Ti -0.17 5.55 7.30; N 2.84 2.12 8.50; Ti 3.03 -4.75 7.29; Mo -0.97 2.49 -8.86; N -3.01 2.13 8.50; Mo 2.68 -0.07 -8.89; Mo -2.78 -0.08 -8.88; Mo 0.88 -2.65 -8.88; Mo 0.86 -6.51 -6.63; Mo 1.78 6.35 -6.62; Mo -2.78 -7.79 -4.40; Mo 1.76 2.49 -8.87; Mo -1.86 -2.65 -8.88; Mo -1.87 -6.51 -6.63; N 2.93 -3.04 8.51; N 4.32 -0.47 8.51; Ti 2.78 5.55 7.30; Ti -3.12 5.55 7.29; Ti -0.10 -1.32 9.70; N 1.34 4.70 8.50; N -1.60 4.70 8.50; Ti 1.37 1.26 9.70; Ti -1.52 1.27 9.70; Mo -3.70 2.49 -8.85; Ti 2.82 -1.32 9.70; Mo 0.85 5.06 -8.84; N -1.38 -5.61 8.51; N 1.58 -5.61 8.50; Mo -0.93 -5.23 -8.86; Mo -1.87 5.06 -8.83; Mo 1.79 -5.22 -8.84; Ti -0.07 3.85 9.69; Ti 1.45 -3.89 9.68; Ti -1.51 -3.89 9.69; Ti 4.27 1.26 9.70; Ti 2.85 3.85 9.70; Ti -3.02 3.86 9.68; Mo -3.66 -5.22 -8.87; Mo 0.80 1.18 -11.10; Mo -0.94 -1.36 -11.10; Mo -1.94 1.17 -11.09; Ti 4.42 -3.88 9.67; Mo 1.82 -1.35 -11.10; N 2.73 7.26 8.50; Mo -0.10 3.74 -11.05; Ti 1.29 6.43 9.67; Ti -1.69 6.42 9.67; Mo 0.03 -3.90 -11.08; Mo -3.71 -1.38 -11.11; Mo -2.78 3.75 -11.05; Mo -2.71 -3.91 -11.09; Mo 2.75 -3.90 -11.08; Mo -4.67 1.17 -11.07; Mo -2.77 -7.80 -8.83; Mo 0.92 -6.50 -11.09; Mo 1.81 6.34 -11.07; Mo -1.80 -6.49 -11.08"}, "run_times": ["relaxations with the learned potential PET-MAD, which propose the guest's sites, 3 runs (128 to 175 atoms): 113 to 221 s each on 16 vCPUs (AMD EPYC).", "r²SCAN relaxation, 14 runs (128 to 175 atoms): 151 to 842 s each on 8 vCPUs (AMD EPYC).", "r²SCAN single point, with a search for lower electronic states, in the DFT code, 5 runs (128 to 176 atoms): 35 to 95 s each on one H200.", "r²SCAN single point, with a search for lower electronic states, in the DFT code, 8 runs (128 to 175 atoms): 600 to 1,474 s each on 16 vCPUs (AMD EPYC).", "PBEsol stresses of the perfect crystal, for its lattice, in the DFT code (1 atoms): 5 s on 16 vCPUs (AMD EPYC).", "PBEsol single point, with a search for lower electronic states, in the DFT code, 4 runs (128 to 176 atoms): 29 to 76 s each on one H200.", "PBEsol single point, with a search for lower electronic states, in the DFT code (128 atoms): 269 s on 16 vCPUs (AMD EPYC).", "RPBE stresses of the perfect crystal, for its lattice, in the DFT code (1 atoms): 4 s on 16 vCPUs (AMD EPYC).", "RPBE single point, with a search for lower electronic states, in the DFT code, 5 runs (128 to 176 atoms): 29 to 96 s each on one H200.", "RPBE single point, with a search for lower electronic states, in the DFT code (128 atoms): 164 s on 16 vCPUs (AMD EPYC).", "PBEsol single point, with a search for lower electronic states, in the DFT code, 2 runs (175 atoms): 31 to 40 s each on one H100.", "RPBE single point, with a search for lower electronic states, in the DFT code (175 atoms): 31 s on one H100.", "r²SCAN relaxation, 7 runs (175 to 176 atoms): 31 to 43 s each on one H200."]}